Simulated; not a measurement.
{"formula": "TaFe2Rh", "space_group": "P4/mmm", "property": "band gap", "method": {"name": "HSE06, without phonons or spin–orbit coupling", "program": "dft", "known_error": "In our tests HSE06 closed several narrow gaps, of up to 0.3 eV, and an optical one of 0.75 eV. A zero can also be false where the real crystal has a lower symmetry."}, "notes": ["The remaining notes are on the crystal's structure and ground state.", "r²SCAN puts the magnetic metals Cr, Fe and Co too low in energy beside many of their compounds, so one that has been made can seem unstable, most of all where that element is among its competing phases.", "r²SCAN can give a metal moments that are too large, or that the real one lacks, and can choose the wrong order."], "values": {"band_gap_eV": 0.0}, "structure": {"cell": {"a": 3.746, "c": 3.873}, "sites": [["Ta", "1a", 0, 0, 0], ["Fe", "2e", 0, 0.5, 0.5], ["Rh", "1c", 0.5, 0.5, 0]], "relaxed_in": "r²SCAN", "starting_structure": "a calculated one from the Alexandria database"}, "ground_state": {"method": "r²SCAN", "program": "dft", "energy_above_hull_meV_per_atom": 107, "band_gap_eV": 0.0, "band_gap_with_spin_orbit_eV": 0.0, "magnetic_order": "ferrimagnetic"}, "notes_on_the_results": {"notes": ["Neither spin has a gap at the Fermi level in HSE06."]}, "run_times": {"this_property": ["HSE06 single point with band energies (4 atoms, 250 k-points, bands at 6 k-points, spin-polarised): 11 s on 16 vCPUs (Intel Xeon).", "HSE06 single point (4 atoms, 250 k-points, spin-polarised): 10 s on 16 vCPUs (AMD EPYC).", "Together these used 5.6 vCPU-minutes."]}}